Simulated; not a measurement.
{"formula": "HfGeO4", "space_group": "I4_1/a", "property": "relaxed structure and ground state", "method": {"name": "vdW-DF2", "program": "VASP 6.6.1", "in_general": "The crystal is relaxed with density functional theory in VASP, a plane-wave PAW code, using vdW-DF2, a nonlocal van der Waals functional, with spin. DFT starts from a learned potential's guess (PET-MAD or PET-OMat) where that lies near the starting structure, and from the starting structure too where the guess goes far. A few collinear magnetic orders are tried wherever a moment survives, and the relaxation keeps the starting symmetry unless such an order lowers it. All this is at 0 K, for perfectly ordered crystals, without zero-point energy, spin–orbit coupling or a Hubbard U. VASP gives the energies, forces and stresses, and our own optimiser moves the atoms and the cell, with the stress corrected for the finite cutoff."}, "values": {"volume_Å3_per_atom": 11.18, "density_g_per_cm3": 7.8, "formation_energy_eV_per_atom": -2.753, "band_gap_eV": 3.53, "least_direct_gap_eV": 3.53, "magnetic_order": "none"}, "structure": {"origin_choice": 2, "cell": {"a": 4.978, "c": 10.826}, "sites": [["Hf", "4a", 0, 0.25, 0.125], ["Ge", "4b", 0, 0.25, 0.625], ["O", "16f", 0.1738, 0.0209, 0.2939]], "relaxed_in": "vdW-DF2", "starting_structure": "a measured one from the Crystallography Open Database", "before_relaxation": {"space_group": "I4_1/a", "origin_choice": 2, "cell": {"a": 4.862, "c": 10.497}, "sites": [["Hf", "4a", 0, 0.25, 0.125], ["Ge", "4b", 0, 0.25, 0.625], ["O", "16f", 0.1739, 0.0178, 0.2919]]}}, "measured": ["Measured at an unlisted temperature: a = 4.862 Å and c = 10.497 Å (Ennaciri et al., Journal of the Less Common Metals, 1986; COD 1001684). The relaxed volume is 8.1% larger. In the measured cell, the relaxed fractional coordinates put every atom within 0.03 Å of its measured place."], "notes_on_the_results": {"notes": ["Relaxed HfGeO₄: space group I4_1/a, 12 atoms in the primitive cell, 11.18 Å³ per atom, 7.80 g/cm³", "Neighbours: Hf has 8 O (4 at 2.17 and 4 at 2.32 Å) [HfO₈ triangular dodecahedron]. Ge has 4 O at 1.83 Å [GeO₄ tetrahedron, angles 103 to 123°]. O has 1 Ge at 1.83 Å and 2 Hf at 2.17 and 2.32 Å. The shortest Hf–Ge distance is 3.52 Å, Hf–Hf 3.68 Å and Ge–Ge 3.68 Å.", "Formation energy: −2.753 eV per atom, from hcp Hf (space group P6_3/mmc), Ge (space group Fd-3m) and O₂ molecules.", "Magnetism: no moments survive from a start with parallel spins.", "Band gap (vdW-DF2): 3.53 eV, direct, at Γ."]}, "run_times": {"this_calculation": ["VASP, vdW-DF2 single point, 2 runs (12 atoms): 56 s (144 k-points) and 2.3 min (32 k-points, spin-polarised, light settings) on 16 vCPUs.", "The learned potential PET-OMat, finite-difference Hessian to precondition DFT's relaxation (12 atoms): 11 s on 4 vCPUs (AMD EPYC).", "VASP, vdW-DF2 relaxation (12 atoms, 32 k-points, 4 steps): 2.5 min on 16 vCPUs (AMD EPYC).", "VASP, vdW-DF2 single point with band energies (12 atoms, 75 k-points, bands at 83 k-points): 2.0 min on 16 vCPUs (AMD EPYC).", "Together these used 2.1 vCPU-hours."]}}